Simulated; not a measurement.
{"formula": "BiSnSbO6", "space_group": "P312", "property": "elastic stiffness", "method": {"name": "r²SCAN, from the stresses under strains of about 1% with the atoms relaxed, at 0 K", "program": "dft", "known_error": "In our tests of r²SCAN on semiconductors and insulators without moments, the bulk modulus was typically 6% from the measured one (167 crystals), and the shear modulus 4%, mostly too high (57)."}, "notes": ["The constants are the independent ones, in Voigt's notation, with x along a and y in the plane of a and b.", "The first three moduli are a polycrystal's, as Hill's means of Reuss's and Voigt's bounds, and they give the sound speeds and the Debye temperature. The hydrostatic bulk modulus is a single crystal's, in the limit of zero pressure. The minimum conductivity is Cahill's estimate of what vibrations alone would carry in the same solid fully disordered, at high temperature, and isn't the crystal's.", "An elastically stable crystal can still have unstable vibrations.", "The values leave out spin–orbit coupling.", "The remaining notes are on the crystal's structure and ground state.", "With spin–orbit coupling a gap in r²SCAN is usually too narrow, so it needn't be nearer the real one than the gap without."], "structure": {"cell": {"a": 5.357, "c": 4.965}, "sites": [["Bi", "1a", 0, 0, 0], ["Sn", "1d", "1/3", "2/3", 0.5], ["Sb", "1f", "2/3", "1/3", 0.5], ["O", "6l", 0.3697, 0.01, 0.2791]], "relaxed_in": "r²SCAN", "starting_structure": "a calculated one, made by putting other elements into a structure from the Materials Project or the Crystallography Open Database and relaxing it with the learned potential PET-OMat"}, "values": {"bulk_modulus_GPa": 146, "shear_modulus_GPa": 65.8, "young_modulus_GPa": 172, "poisson_ratio": 0.3, "elastically_stable": true, "elastic_constants_GPa": {"C11": 278, "C12": 134, "C13": 98.2, "C33": 161, "C44": 72.3, "C15": 20.2}, "density_g_per_cm3": 7.34, "hydrostatic_bulk_modulus_GPa": 138, "bulk_modulus_bounds_GPa": [138, 153], "shear_modulus_bounds_GPa": [62.6, 69.0], "universal_anisotropy_index": 0.61, "bulk_over_shear_modulus": 2.21, "young_moduli_along_x_y_z_GPa": [182, 182, 114], "linear_compressibilities_along_x_y_z_per_TPa": [1.34, 1.34, 4.58], "longitudinal_sound_speed_km_per_s": 5.64, "transverse_sound_speed_km_per_s": 2.99, "mean_sound_speed_km_per_s": 3.35, "debye_temperature_K": 416, "minimum_lattice_thermal_conductivity_W_per_m_K": 1.1}, "ground_state": {"method": "r²SCAN", "program": "dft", "energy_above_hull_meV_per_atom": 30, "magnetic_order": "none"}, "notes_on_the_results": {"notes": ["The remaining notes are on the crystal's structure and ground state.", "Without spin–orbit coupling, a wide gap in r²SCAN of an oxide of Bi is typically within about 10% of the measured edge of absorption."]}, "run_times": {"this_property": ["r²SCAN relaxation in a fixed cell for the elastic constants, 4 runs (9 atoms, 150 k-points): from 11 s to 12 s (both of those: 5 steps) on 16 vCPUs (AMD EPYC), summing to 47 s.", "r²SCAN relaxation in a fixed cell for the elastic constants (9 atoms, 150 k-points, 1 step): 10 s on 4 vCPUs (AMD EPYC).", "Together these used 13 vCPU-minutes."]}}